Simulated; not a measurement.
{"formula": "Ba3ZnGe2O8", "space_group": "P-3m1", "property": "band gap under pressure", "method": {"name": "r²SCAN, from cells of slightly less and more volume with the shape and atoms relaxed, at 0 K", "program": "dft", "known_error": "In our tests of r²SCAN on nine mostly stiff crystals without moments, the gap's dE/d ln V was on average 1.0 eV from the measured one and its dE/dP 7 meV per GPa, though a soft crystal's error per GPa can be many times that."}, "notes": ["The remaining notes are on the crystal's structure and ground state.", "The gap in r²SCAN is typically 20 to 30% too narrow, by our tests."], "caution": "Some of these results are doubtful; see the notes after them.", "values": {"gap_slope_with_pressure_meV_per_GPa": null, "gap_slope_with_log_volume_eV": null, "least_direct_gap_slope_with_log_volume_eV": null, "hydrostatic_bulk_modulus_GPa": 96.3}, "structure": {"cell": {"a": 5.727, "c": 7.393}, "sites": [["Ba", "1a", 0, 0, 0], ["Ba", "2d", "1/3", "2/3", 0.342], ["Zn", "1b", 0, 0, 0.5], ["Ge", "2d", "1/3", "2/3", 0.7744], ["O", "2d", "1/3", "2/3", 0.0066], ["O", "6i", 0.1687, 0.8313, 0.6803]], "relaxed_in": "r²SCAN", "starting_structure": "a calculated one from the Alexandria database"}, "ground_state": {"method": "r²SCAN", "program": "dft", "energy_above_hull_meV_per_atom": 42, "band_gap_eV": 4.08, "magnetic_order": "none"}, "notes_on_the_results": {"notes": ["With 2% less and more volume (steps of 0.02 in ln V), and the shape and atoms relaxed, the pressure changes by +2.01 and −1.84 GPa, which is a bulk modulus of 96.3 GPa. Each 1% of volume changes a by 0.37% and c by 0.27%.", "The r²SCAN gap changes by +109 meV when squeezed and by −131 meV when stretched. Those make no single slope. The squeezed side alone gives a dE/d ln V of −5.43 eV and the stretched side −6.55, and neither counts as a result.", "The least direct gap changes by +98 meV when squeezed and by −127 meV when stretched. Those make no single slope. The squeezed side alone gives a dE/d ln V of −4.92 eV and the stretched side −6.33, and neither counts as a result."]}, "run_times": {"this_property": ["r²SCAN relaxation in a fixed cell, 5 runs (14 atoms, 240 k-points): from 8 s (2 steps) to 12 s (5 steps) on 16 vCPUs (AMD EPYC), summing to 50 s.", "r²SCAN single point with band energies, 3 runs (14 atoms, 48 k-points): from 10 s (bands at 37 k-points) to 11 s (bands at 36 k-points) on 4 vCPUs (AMD EPYC), summing to 32 s.", "Together these used 15 vCPU-minutes."]}}